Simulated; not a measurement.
{"formula": "NdCu4Au", "space_group": "F-43m", "property": "plasma frequency and Fermi velocity", "method": {"name": "r²SCAN", "program": "Our DFT code and BoltzTraP2 26.3.1", "known_error": "In our tests on 28 metals, its plasma frequencies missed the measured ones by 13% in the median and were mostly too high, most of all in the magnets Fe and FeSn, at 1.7 and 2.6 times the measured."}, "notes": ["BoltzTraP2 interpolated the bands from 1240 irreducible k-points. The sums over the Fermi surface are at 300 K, without spin–orbit coupling. The plasma frequency is Drude's, unscreened. All electrons are taken to have one mean free path λ, which isn't calculated. Correlations that make electrons heavier are left out.", "The remaining notes are on the crystal's structure and ground state.", "Nd is calculated as trivalent, with its 4f electrons held in the core, so their moment and levels are left out. Its PAW file is pslibrary's, regenerated with an added f projector that was set by agreement with VASP.", "The ground state's values with spin–orbit coupling are our DFT code's without it, plus the changes that VASP finds in r²SCAN, since our DFT code can't add it with our PAW files that hold 4f electrons in the core."], "values": {"plasma_frequency_eV": 3.25, "rms_fermi_velocity_1e5_m_per_s": 4.2, "resistivity_times_mean_free_path_1e-16_ohm_m2": 22.0}, "structure": {"cell": {"a": 7.168}, "sites": [["Nd", "4a", 0, 0, 0], ["Cu", "16e", 0.6234, 0.6234, 0.6234], ["Au", "4c", 0.25, 0.25, 0.25]], "relaxed_in": "r²SCAN", "starting_structure": "a calculated one from the Open Quantum Materials Database"}, "ground_state": {"method": "r²SCAN", "program": "our DFT code", "energy_above_hull_meV_per_atom": 3, "magnetic_order_without_4f_moments": "none"}, "notes_on_the_results": {"notes": ["On their own k-mesh, these sums have 0.35 states per eV and atom at the Fermi level."]}, "run_times": {"this_property": ["Our DFT code, r²SCAN single point with band energies, 7 runs (6 atoms, 8×8×8 k-mesh): from 12 s (bands at 35 k-points) to 34 s (bands at 320 k-points) on 4 vCPUs (AMD EPYC), summing to 2.9 min.", "Our DFT code, r²SCAN single point with band energies, 2 runs (6 atoms, 8×8×8 k-mesh): 13 s (bands at 511 k-points) and 21 s (bands at 1,240 k-points) on 16 vCPUs (AMD EPYC).", "BoltzTraP2, band interpolation and Boltzmann transport, 5 runs (6 atoms, 3 bands): from 8 s (195 irreducible k-points) to 29 s (1,240 irreducible k-points) on 4 vCPUs (AMD EPYC), summing to 69 s.", "Together these used 25 vCPU-minutes."]}}